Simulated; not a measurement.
{"formula": "Fe2SbTe3", "space_group": "Pm", "property": "magnetic ground state among collinear orders", "method": {"name": "r²SCAN", "program": "dft", "known_error": "On metals of V to Ni other than oxides and halides in our tests, it told rightly whether a magnet has a net moment or is an antiferromagnet in 82 of 96, made strong magnets' net moments 14% too large on average, and gave moments to 13 of 22 that have no magnetic order. Its competing phases and elements may have used any of our builds. Put on one zero, their energies agreed within 0.13 meV per atom in nine of ten, but about one magnetic run in fifty ended in another state."}, "notes": ["The moments are spins alone, and a site's is that within a sphere whose radius is about 0.4 of its atom's shortest bond.", "A label such as Fe1 counts that element's sites, in the structure's order.", "The values with spin–orbit coupling rest on a further run, with no atom moved and the spins started along c. All the others leave it out.", "Plain r²SCAN's moments in the antiferromagnetic metals that we tested were about right where the measured ones are large, but 1 to 2 μB too high where those are about 2 μB or less. Plain r²SCAN also gives moments, small or large, to many metals that have no magnetic order."], "caution": "Some of these results are doubtful; see the notes after them.", "structure": {"cell": {"a": 5.342, "b": 3.8, "c": 6.322, "beta": 90.85}, "sites": [["Fe", "1a", 0, 0, 0], ["Fe", "1b", 0.4972, 0.5, 0.5024], ["Sb", "1a", 0.783, 0, 0.3543], ["Te", "1a", 0.2053, 0, 0.6394], ["Te", "1b", 0.2756, 0.5, 0.139], ["Te", "1b", 0.7204, 0.5, 0.8642]], "relaxed_in": "r²SCAN", "starting_structure": "a calculated one from the Materials Project"}, "values": {"magnetic_order": "antiferromagnetic", "kind_of_order_is_decided_in_this_method": false, "net_moment_μB_per_formula_unit": 0.0, "site_moments_μB": {"Fe1": [0.05, -0.05], "Fe2": [1.45, -1.45]}, "with_spin_orbit": {"sizes_of_spin_moments_μB": {"Fe": {"from": 0.06, "to": 1.45}}}, "without_it_on_the_same_k_points": {"sizes_of_spin_moments_μB": {"Fe": {"from": 0.05, "to": 1.45}}}, "list_of_orders": [{"order": "the ground state's order (spins opposed in none of the Fe2–Fe2 pairs at 3.80 Å, all at 5.34 Å and all at 6.32 Å)", "energy_meV_per_magnetic_atom": -4.9}, {"order": "parallel spins on Fe2 with Fe1 opposed", "energy_meV_per_magnetic_atom": 0}, {"order": "spins opposed in none of the Fe2–Fe2 pairs at 3.80 Å, none at 5.34 Å and all at 6.32 Å", "energy_meV_per_magnetic_atom": 0.6}, {"order": "spins opposed in all of the Fe2–Fe2 pairs at 3.80 Å, none at 5.34 Å and all at 6.32 Å", "energy_meV_per_magnetic_atom": 10.0}]}, "ground_state": {"method": "r²SCAN", "program": "dft", "energy_above_hull_meV_per_atom": 96}, "notes_on_the_results": {"notes": ["By their coarse meshes of k-points, the list's energies can be several meV off.", "The magnetic order is undecided, since the lowest states are too close to rank with confidence. One of them has a net moment of 0.9 μB per formula unit, and the values are for another. Spins are parallel out to 3.80 Å, and opposed in all of the Fe2–Fe2 pairs at 5.34 Å and in all at 6.32 Å. The spins form alternating (1 0 −1) layers, 4.1 Å apart.", "This is the lowest state found from 19 collinear starts. The list's distances and energies, per magnetic atom, are from rougher runs with fewer k-points, on the structure relaxed from parallel spins. With the full k-points, and relaxed only where that promised a gain, this state lies 3.8 meV per magnetic atom below the state whose large Fe spins are parallel. Relaxing this order promised next to no gain, so its structure is the one to which the parallel start relaxed. The list leaves out further states, from +11.7 up. The atoms that count as magnetic here are half of the Fe."]}}